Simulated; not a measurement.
{"formula": "BaCuTeF", "space_group": "P4/nmm", "property": "cell", "units": {"volume": "Å³ per atom", "a": "Å", "c": "Å"}, "notes": ["A calculated cell leaves out zero-point and thermal expansion, unless its method names them.", "The starting structure is a calculated one from the Materials Project, with 8 atoms in the primitive cell.", "A method without structure_from relaxed the crystal itself. Its time sums all of its runs on this crystal, with any search of magnetic orders. A method with structure_from starts from that ground state, whose runs its time leaves out, and so does one with relaxed_again_from, which then relaxes the crystal by its own method. Runs on elements and free atoms, which many crystals share, are mostly left out too. Machines differ, so like runs' times can differ severalfold. K-points are counted before symmetry."], "calculated": {"the local density approximation": [{"method": "LDA", "program": "our DFT code", "values": {"volume": 21.18, "a": 4.313, "c": 9.111}, "vCPU_hours": 0.049, "longest_run": "Our DFT code, LDA single point with band energies (8 atoms, 128 k-points, bands at 91 k-points): 10 s on 4 vCPUs (AMD EPYC)"}], "GGAs": [{"method": "AM05", "program": "VASP 6.6.1", "values": {"volume": 22.33, "a": 4.369, "c": 9.358}}, {"method": "BLYP", "program": "our DFT code", "values": {"volume": 25.07, "a": 4.529, "c": 9.776}, "vCPU_hours": 0.043, "longest_run": "Our DFT code, BLYP relaxation (8 atoms, 75 k-points, 6 steps): 10 s on 4 vCPUs (AMD EPYC)"}, {"method": "PBE", "program": "VASP 6.6.1", "values": {"volume": 23.42, "a": 4.434, "c": 9.528}}, {"method": "PBE", "program": "our DFT code", "values": {"volume": 23.44, "a": 4.439, "c": 9.516}, "vCPU_hours": 0.07, "longest_run": "Our DFT code, PBE relaxation (8 atoms, 100 k-points, 6 steps): 13 s on 4 vCPUs (AMD EPYC)"}, {"method": "PBEsol", "program": "our DFT code", "values": {"volume": 22.03, "a": 4.36, "c": 9.272}, "vCPU_hours": 0.064, "longest_run": "Our DFT code, PBEsol relaxation (8 atoms, 100 k-points, 6 steps): 12 s on 4 vCPUs (AMD EPYC)"}, {"method": "PBEsol", "program": "VASP 6.6.1", "values": {"volume": 22.06, "a": 4.362, "c": 9.274}}, {"method": "revPBE", "program": "our DFT code", "values": {"volume": 24.3, "a": 4.484, "c": 9.668}, "vCPU_hours": 0.042, "longest_run": "Our DFT code, revPBE relaxation (8 atoms, 75 k-points, 6 steps): 10 s on 4 vCPUs (AMD EPYC)"}, {"method": "RPBE", "program": "our DFT code", "values": {"volume": 24.62, "a": 4.501, "c": 9.72}, "vCPU_hours": 0.047, "longest_run": "Our DFT code, RPBE relaxation (8 atoms, 75 k-points, 6 steps): 11 s on 4 vCPUs (AMD EPYC)"}], "GGAs with dispersion forces": [{"method": "BEEF-vdW", "program": "VASP 6.6.1", "values": {"volume": 24.15, "a": 4.489, "c": 9.587}}, {"method": "optB86b-vdW", "program": "VASP 6.6.1", "values": {"volume": 22.58, "a": 4.418, "c": 9.255}}, {"method": "optB88-vdW", "program": "VASP 6.6.1", "values": {"volume": 23.05, "a": 4.447, "c": 9.325}}, {"method": "PBE+D3", "program": "our DFT code", "values": {"volume": 22.4, "a": 4.384, "c": 9.323}, "vCPU_hours": 0.071, "longest_run": "Our DFT code, PBE+D3 relaxation (8 atoms, 100 k-points, 6 steps): 10 s on 4 vCPUs (AMD EPYC)"}, {"method": "rev-vdW-DF2", "program": "VASP 6.6.1", "values": {"volume": 22.72, "a": 4.423, "c": 9.291}}, {"method": "revPBE+D3", "program": "our DFT code", "values": {"volume": 22.31, "a": 4.368, "c": 9.352}, "vCPU_hours": 0.072, "longest_run": "Our DFT code, revPBE+D3 single point with band energies (8 atoms, 128 k-points, bands at 72 k-points): 10 s on 4 vCPUs (AMD EPYC)"}, {"method": "rVV10", "program": "VASP 6.6.1", "values": {"volume": 23.51, "a": 4.474, "c": 9.398}}, {"method": "vdW-DF-cx", "program": "VASP 6.6.1", "values": {"volume": 22.26, "a": 4.396, "c": 9.215}}, {"method": "vdW-DF2", "program": "VASP 6.6.1", "values": {"volume": 25.43, "a": 4.585, "c": 9.676}}, {"method": "vdW-DF3-opt2", "program": "VASP 6.6.1", "values": {"volume": 22.54, "a": 4.414, "c": 9.252}}], "meta-GGAs": [{"method": "LAK", "program": "VASP 6.6.1", "values": {"volume": 24.08, "a": 4.481, "c": 9.595}}, {"method": "MS2", "program": "VASP 6.6.1", "values": {"volume": 22.53, "a": 4.385, "c": 9.374}}, {"method": "revTPSS", "program": "VASP 6.6.1", "values": {"volume": 22.46, "a": 4.396, "c": 9.295}}, {"method": "r²SCAN", "program": "our DFT code", "values": {"volume": 23.01, "a": 4.422, "c": 9.415}, "vCPU_hours": 0.061, "longest_run": "Our DFT code, r²SCAN single point (8 atoms, 196 k-points): 12 s on 4 vCPUs (AMD EPYC)"}, {"method": "r²SCAN", "program": "VASP 6.6.1", "values": {"volume": 23.02, "a": 4.419, "c": 9.428}}, {"method": "r²SCAN+D3", "program": "our DFT code", "values": {"volume": 22.55, "a": 4.4, "c": 9.321}, "vCPU_hours": 0.053, "longest_run": "Our DFT code, r²SCAN+D3 single point (8 atoms, 196 k-points): 11 s on 4 vCPUs (AMD EPYC)"}, {"method": "r²SCAN+D4", "program": "our DFT code", "values": {"volume": 22.74, "a": 4.405, "c": 9.373}, "vCPU_hours": 0.046, "longest_run": "Our DFT code, r²SCAN+D4 relaxation (8 atoms, 75 k-points, 5 steps): 10 s on 4 vCPUs (AMD EPYC)"}, {"method": "r²SCAN+rVV10", "program": "our DFT code", "values": {"volume": 22.53, "a": 4.405, "c": 9.288}, "vCPU_hours": 0.074, "longest_run": "Our DFT code, r²SCAN+rVV10 single point with band energies (8 atoms, 75 k-points, bands at 3 k-points): 14 s on 4 vCPUs (Intel Xeon Platinum 8259CL)"}, {"method": "r²SCAN-L", "program": "VASP 6.6.1", "values": {"volume": 23.02, "a": 4.425, "c": 9.403}}, {"method": "SCAN", "program": "VASP 6.6.1", "values": {"volume": 22.72, "a": 4.396, "c": 9.405}}], "hybrid functionals": [{"method": "B3LYP", "program": "our DFT code", "values": {"volume": 24.57, "a": 4.498, "c": 9.714}, "vCPU_hours": 0.4, "longest_run": "Our DFT code, B3LYP relaxation (8 atoms, 36 k-points, 6 steps): 60 s on 16 vCPUs (Intel Xeon)"}, {"method": "HSE06", "program": "our DFT code", "values": {"volume": 23.28, "a": 4.426, "c": 9.505}, "vCPU_hours": 0.34, "longest_run": "Our DFT code, HSE06 relaxation (8 atoms, 36 k-points, 5 steps): 29 s on 16 vCPUs (AMD EPYC)"}, {"method": "HSE06+D3", "program": "our DFT code", "values": {"volume": 21.86, "a": 4.357, "c": 9.209}, "vCPU_hours": 0.28, "longest_run": "Our DFT code, HSE06+D3 relaxation (8 atoms, 36 k-points, 6 steps): 33 s on 16 vCPUs (AMD EPYC)"}, {"method": "HSEsol", "program": "our DFT code", "values": {"volume": 22.29, "a": 4.378, "c": 9.301}, "vCPU_hours": 0.94, "longest_run": "Our DFT code, HSEsol relaxation (8 atoms, 36 k-points, 7 steps): 2.9 min on 16 vCPUs (Intel Xeon)"}, {"method": "PBE0", "program": "our DFT code", "values": {"volume": 23.24, "a": 4.427, "c": 9.485}, "vCPU_hours": 0.34, "longest_run": "Our DFT code, PBE0 relaxation (8 atoms, 36 k-points, 5 steps): 46 s on 16 vCPUs (Intel Xeon)"}, {"method": "r²SCAN0", "program": "our DFT code", "values": {"volume": 23.04, "a": 4.423, "c": 9.42}, "vCPU_hours": 0.31, "longest_run": "Our DFT code, r²SCAN0 relaxation (8 atoms, 36 k-points, 3 steps): 27 s on 16 vCPUs (Intel Xeon)"}, {"method": "r²SCANh", "program": "our DFT code", "values": {"volume": 23.02, "a": 4.422, "c": 9.417}, "vCPU_hours": 0.28, "longest_run": "Our DFT code, r²SCANh relaxation (8 atoms, 36 k-points, 3 steps): 24 s on 16 vCPUs (Intel Xeon)"}]}, "without_a_value": [{"methods": ["r²SCAN in ABINIT"]}, {"methods": ["OFR2 in VASP"], "why": "Our set-up doesn't run it."}]}